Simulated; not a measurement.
{"formula": "WO2Cl2", "space_group": "Pmc2_1", "property": "Seebeck coefficient against doping and temperature", "of": {"carriers": "electrons"}, "method": {"name": "Boltzmann equation at a constant relaxation time, on HSE06's bands with spin–orbit coupling, as our own script fitted them to its levels and r²SCAN's", "program": "The DFT code and BoltzTraP2 26.3.1", "known_error": "In our only tests with gaps over 1 eV in r²SCAN, on three oxides and TiCoSb, whose gaps reach 2.2 eV, it fell short of all 14 measured coefficients, typically by a third."}, "notes": ["BoltzTraP2 interpolated the bands from 257 k-points that symmetry leaves distinct, and misses further points near the edges by about 3 meV.", "Each mass is that of one parabolic band with as many electrons and the same conductivity or Seebeck coefficient.", "While one sign of carrier conducts, the coefficient depends on how the relaxation time changes with energy, and not on its length. The second set of values has scattering in proportion to the density of states, which in doped crystals missed measurements by more, nearly always falling short, and sometimes had the wrong sign.", "The highest power factor is sought among the dopings of 10¹⁷ to 10²¹ per cm³ that give the coefficient the carriers' own sign, and leave the Fermi level within 0.5 eV of the gap.", "Doping only moves the Fermi level in the static crystal's bands, which is crude at 10²¹ per cm³. Phonon drag and polarons are left out, and whether the crystal can be so doped or so heated isn't calculated.", "The remaining notes are on the crystal's structure and ground state.", "The gap in r²SCAN+rVV10 is typically 20 to 30% too narrow, by our tests."], "caution": "Some of these results are doubtful; see the notes after them.", "structure": {"cell": {"a": 7.978, "b": 3.865, "c": 7.623}, "sites": [["W", "2a", 0, 0.0554, 0], ["O", "2a", 0, 0.0071, 0.2308], ["O", "2a", 0, 0.4925, 0.483], ["Cl", "4c", 0.2838, 0.0165, 0.4664]], "relaxed_in": "r²SCAN+rVV10", "starting_structure": "a calculated one from the Materials Project"}, "values": {"net_doping_per_cm3": [1e+18, 1e+19, 1e+20, 1e+21], "seebeck_coefficient_microvolt_per_K": {"300 K": [-527, -329, -136, -18], "600 K": [-589, -391, -194, -47], "900 K": [-630, -431, -235, -83]}, "seebeck_coefficient_with_scattering_by_density_of_states_microvolt_per_K": {"300 K": [-510, -315, -131, 43], "600 K": [-577, -378, -181, 28], "900 K": [-605, -406, -207, 0]}, "seebeck_coefficient_by_axis_microvolt_per_K": {"a": {"300 K": [-467, -270, -94, -179], "600 K": [-688, -496, -355, -225], "900 K": [-879, -682, -490, -233]}, "b": {"300 K": [-524, -327, -135, -3], "600 K": [-585, -387, -190, -27], "900 K": [-621, -423, -226, -68]}, "c": {"300 K": [-530, -331, -137, -20], "600 K": [-591, -393, -196, -49], "900 K": [-632, -434, -237, -83]}}, "conductivity_over_relaxation_time_1e18_per_ohm_m_s": {"300 K": [0.041, 0.41, 4.0, 28], "600 K": [0.039, 0.39, 3.9, 27], "900 K": [0.036, 0.36, 3.5, 25]}, "conductivity_over_relaxation_time_by_axis_1e18_per_ohm_m_s": {"a": {"300 K": [0.00033, 0.0031, 0.021, 1.7], "600 K": [0.00028, 0.0028, 0.028, 2.2], "900 K": [0.00065, 0.0065, 0.075, 2.5]}, "b": {"300 K": [0.047, 0.47, 4.5, 26], "600 K": [0.044, 0.44, 4.3, 25], "900 K": [0.039, 0.39, 3.8, 23]}, "c": {"300 K": [0.076, 0.76, 7.5, 57], "600 K": [0.074, 0.74, 7.3, 54], "900 K": [0.069, 0.69, 6.7, 49]}}, "fermi_level_above_the_conduction_band_bottom_eV": {"300 K": [-0.1, -0.04, 0.04, 0.34], "600 K": [-0.24, -0.12, 0.01, 0.31], "900 K": [-0.41, -0.23, -0.03, 0.27]}, "conductivity_mass_in_electron_masses": {"300 K": [0.69, 0.69, 0.7, 1.0], "600 K": [0.72, 0.72, 0.73, 1.0], "900 K": [0.78, 0.78, 0.8, 1.1]}, "seebeck_mass_in_electron_masses": {"300 K": [1.3, 1.3, 1.1, 0.59], "600 K": [1.1, 1.0, 0.98, 0.79], "900 K": [0.96, 0.96, 0.93, 0.97]}, "highest_power_factor_over_relaxation_time_1e10_W_per_m_K2_s": {"300 K": 7.7, "600 K": 15, "900 K": 22}, "doping_at_that_power_factor_per_cm3": {"300 K": 7e+19, "600 K": 1e+20, "900 K": 2e+20}, "seebeck_coefficient_at_that_power_factor_microvolt_per_K": {"300 K": -167, "600 K": -172, "900 K": -169}, "gap_of_these_bands_eV": 3.13}, "ground_state": {"method": "r²SCAN+rVV10", "program": "dft", "energy_above_hull_meV_per_atom": 17, "magnetic_order": "none"}, "notes_on_the_results": {"notes": ["The bands are r²SCAN's, corrected by a fit to HSE06's own levels at 42 k-points. Near the edges the fit misses a point that is left out of it by about 6 meV, on average.", "The bands have a gap of 3.13 eV, against a gap of 2.39 eV in r²SCAN with spin–orbit coupling.", "Within 0.3 eV of their bottom, the conduction bands have minima at a point near k = (0.48, 0.04, 0) (2 valleys, in one spin–orbit branch). Here k is in the reciprocal axes of the conventional cell. Valleys with a barrier of under 15 meV between them count as one. Where the coupling parts the spins, a valley that is named for a point may lie beside it.", "The values without an axis are for grains of all orientations side by side. It can conduct under 5% as well along a as it does at best, so the coefficient there is of little use.", "The remaining notes are on the crystal's structure and ground state.", "The crystal lies 17 meV per atom above another structure of this formula, one from our own calculations in space group Cc."]}, "run_times": {"this_property": ["r²SCAN single point, 2 runs (10 atoms): 11 s (40 k-points) and 18 s (160 k-points) on 4 vCPUs (AMD EPYC).", "r²SCAN single point with band energies, 2 runs (10 atoms, 40 k-points): 12 s (bands at 20 k-points) and 24 s (bands at 69 k-points) on 4 vCPUs (AMD EPYC).", "r²SCAN+SOC single point with band energies, 5 runs (10 atoms, 40 k-points): from 7 s (bands at 12 k-points) to 56 s (bands at 132 k-points) on 16 vCPUs (Intel Xeon), summing to 2.2 min.", "Gaussian-process model of a hybrid's correction to the bands, 3 runs: 2 to 3 s each on 4 vCPUs, summing to 7 s.", "HSE06+SOC single point with band energies, 2 runs (10 atoms, 45 k-points, light settings): 2.8 min (bands at 12 k-points) and 3.2 min (bands at 18 k-points) on 16 vCPUs (Intel Xeon).", "BoltzTraP2, band interpolation and Boltzmann transport (10 atoms, 28 bands, 257 irreducible k-points): 8 s on 4 vCPUs (Intel Xeon).", "BoltzTraP2, band interpolation and search for valleys (10 atoms, 28 bands, 257 irreducible k-points): 3 s on 4 vCPUs (Intel Xeon).", "Together these used 2.2 vCPU-hours."]}}